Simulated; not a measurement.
{"formula": "SrLaRhO4", "space_group": "I4mm", "property": "orbital make-up of the electronic states", "method": {"name": "r²SCAN, with Löwdin's projections of the states", "program": "our DFT code", "known_error": "In our tests on 61 crystals, our DFT code and VASP agreed within 0.05 eV on a centre and 1 point on a share nine times in ten, but another choice of orbitals often changes a share by 10 to 60% of itself, and typically moves a centre by 0.1 eV, or by 0.3 for an early metal's d and 0.7 for a metal's p."}, "notes": ["Our DFT code projects the states on free atoms' orbitals, made orthogonal by Löwdin's method, and our own script averages over energy, so counts and shares are approximate.", "A shell's centre is the mean energy of the middle 80% of its filled states, over all its element's atoms, and its marks are the means around their 10% and 90% points. Its count includes its share of the bonds, so a formally empty shell has one too.", "What a shell has below the lowest energy that is counted, as in the 2s bands of N, O and F, is left out, so its count can be short.", "Energies are from the Fermi level, and states are counted down to −12 eV. A shell may have gaps between its marks, so its centre is a mean and needn't be a level. Weight in a distant band can pull a mark far out, and the centre too.", "Densities of states are of both spins, and are converged to about 5%, except beside narrow peaks and in dips. Those at the Fermi level are averaged over about 0.1 eV, so beside a steep edge they take in its tail.", "The rest of the states lies in shells that aren't named, such as most elements' outer s, or in no orbital, as between the atoms. Most metals' empty p shells aren't projected on, so their neighbours' counts and shares take in part of that weight.", "The empty d shell of Sr is projected on for the shares, and not for the counts.", "The d shells of Sr and La are wide enough to take in part of the neighbours' states, so their weight in the filled states and at the Fermi level can be too high.", "The f shell of La is empty in the free atom, so its count is mixed in from other states, and its weight in the filled states and at the Fermi level depends much on the projection."], "caution": "The crystal's structure or ground state is in some doubt; see the notes after the results.", "values": {"filled_shells": {"La 5d": {"electrons_per_atom": 1.2, "centre_eV": -4.29, "lower_mark_eV": -6.2, "upper_mark_eV": -1.7}, "La 4f": {"electrons_per_atom": 0.2, "centre_eV": -3.34, "lower_mark_eV": -5.7, "upper_mark_eV": -1.0}, "Rh 4d": {"electrons_per_atom": 7.3, "centre_eV": -3.2, "lower_mark_eV": -6.7, "upper_mark_eV": -0.6}, "O 2p": {"electrons_per_atom": 5.0, "centre_eV": -4.11, "lower_mark_eV": -6.4, "upper_mark_eV": -2.0}}, "states_at_the_fermi_level_per_eV_per_atom": 0.044, "mean_states_per_eV_per_atom_in_ranges_from_the_fermi_level": {"−1.5 to 0 eV": 0.51, "−0.3 to 0 eV": 0.12, "0 to 0.3 eV": 0.022, "0 to 1.5 eV": 0.1}, "shares_at_the_fermi_level_percent": {"Rh 4d": 63, "O 2p": 29, "Sr 4d": 2, "La 5d": 2, "the rest": 4}, "states_at_the_fermi_level_per_eV_per_atom_of_its_element": {"Sr 4d": 0.006, "La 5d": 0.005, "La 4f": 0.001, "Rh 4d": 0.19, "O 2p": 0.022}}, "structure": {"cell": {"a": 3.961, "c": 12.389}, "sites": [["Sr", "2a", 0, 0, 0], ["La", "2a", 0, 0, 0.2807], ["Rh", "2a", 0, 0, 0.6345], ["O", "2a", 0, 0, 0.4679], ["O", "2a", 0, 0, 0.8048], ["O", "4b", 0, 0.5, 0.152]], "relaxed_in": "r²SCAN", "starting_structure": "a calculated one from the Alexandria database"}, "ground_state": {"method": "r²SCAN", "program": "our DFT code", "energy_above_hull_meV_per_atom": 30, "magnetic_order": "none"}, "notes_on_the_results": {"notes": ["Within 1.5 eV of the Fermi level the density of states, per eV and atom and averaged over about 0.1 eV, is highest (1.02) at −1.30 eV. It stays above half of that from −1.48 to −1.07 eV. Within 1.5 eV of the Fermi level it is lowest (0.024) at +0.15 eV.", "The remaining notes are on the crystal's structure and ground state.", "The ground state's bands, in r²SCAN, touch or overlap only slightly, and that functional can close a real gap."]}, "run_times": {"this_property": ["Our DFT code, r²SCAN single point with density of states, 2 runs (7 atoms, 10×10×10 k-mesh, 17×17×17 k-mesh for the density of states): 20 to 21 s each on 16 vCPUs (AMD EPYC).", "Of these, the runs added for the analysis of the shells (methods run: r²SCAN) used 5.3 vCPU-minutes.", "Of these, the runs added for the analysis of the Fermi level (methods run: r²SCAN) used 5.6 vCPU-minutes.", "A calculation may also rest on runs that weren't added for it."]}}